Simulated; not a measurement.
{"formula": "UO2(O2)·4H2O", "space_group": "C2/c", "property": "electric field gradients and quadrupole couplings", "method": {"name": "r²SCAN+rVV10", "program": "dft", "known_error": "In our tests on 74 crystals, 83 quadrupole couplings of various elements lay typically 10% from the measured ones, and within 25% four times in five, though small ones can be far off."}, "notes": ["The gradients are for atoms at rest. Vzz is the tensor's principal value of largest size. A coupling is the size of eQVzz/h, for the isotope's tabulated quadrupole moment Q (Stone, IAEA, INDC(NDS)-0833, 2021). A site's number counts its element's sites in the structure's order. The gradients are calculated with harder PAW data than usual, which can change the gradients at elements other than U by about a tenth.", "Spin–orbit coupling is left out, which can move the gradients at and beside U. In our tests it moved some heavy elements' by next to nothing, and Bi's in Bi₂Se₃ by over half.", "Our tests had no ²H. Where water or a CH₃, NH₃ or NH₄ group turns, a measured coupling is an average, and can be far smaller.", "The remaining notes are on the crystal's structure and ground state.", "Where empty 5f levels set the gap, that in r²SCAN+rVV10 can be far narrower than a hybrid functional's, and we haven't tested it against measurement.", "With spin–orbit coupling a gap in r²SCAN+rVV10 is usually too narrow, so it needn't be nearer the real one than the gap without."], "caution": "Some of these results are doubtful; see the notes after them.", "structure": {"cell": {"a": 13.683, "b": 6.575, "c": 8.521, "beta": 123.87}, "sites": [["U", "4a", 0, 0, 0], ["O", "8f", 0.0167, 0.2564, 0.086], ["O", "8f", 0.0634, 0.1186, 0.8063], ["O", "8f", 0.1589, 0.4884, 0.955], ["O", "8f", 0.2084, 0.0621, 0.674], ["H", "8f", 0.0971, 0.4161, 0.4305], ["H", "8f", 0.1187, 0.3596, 0.8945], ["H", "8f", 0.2406, 0.4548, 0.3739], ["H", "8f", 0.2408, 0.4566, 0.1871]], "relaxed_in": "r²SCAN+rVV10", "starting_structure": "a calculated one from the Materials Project"}, "values": {"sites": {"U": {"Vzz_1e21_V_per_m2": 96.0, "asymmetry": 0.04, "Vzz_axis": "towards a neighbouring O"}, "O1": {"Vzz_1e21_V_per_m2": 1.2, "asymmetry": 0.28, "isotope": "17O", "quadrupole_coupling_size_MHz": 0.743, "highest_NQR_line_MHz": 0.22}, "O2": {"Vzz_1e21_V_per_m2": 27.0, "asymmetry": 0.25, "isotope": "17O", "quadrupole_coupling_size_MHz": 16.7, "highest_NQR_line_MHz": 4.96}, "O3": {"Vzz_1e21_V_per_m2": -12.3, "asymmetry": 0.83, "isotope": "17O", "quadrupole_coupling_size_MHz": 7.61, "highest_NQR_line_MHz": 2.07}, "O4": {"Vzz_1e21_V_per_m2": -12.4, "asymmetry": 0.64, "isotope": "17O", "quadrupole_coupling_size_MHz": 7.69, "highest_NQR_line_MHz": 2.16}, "H1": {"Vzz_1e21_V_per_m2": 3.46, "asymmetry": 0.12, "isotope": "2H", "quadrupole_coupling_size_MHz": 0.239, "highest_NQR_line_MHz": 0.186}, "H2": {"Vzz_1e21_V_per_m2": 3.16, "asymmetry": 0.13, "isotope": "2H", "quadrupole_coupling_size_MHz": 0.219, "highest_NQR_line_MHz": 0.171}, "H3": {"Vzz_1e21_V_per_m2": 2.86, "asymmetry": 0.14, "isotope": "2H", "quadrupole_coupling_size_MHz": 0.197, "highest_NQR_line_MHz": 0.155}, "H4": {"Vzz_1e21_V_per_m2": 2.84, "asymmetry": 0.15, "isotope": "2H", "quadrupole_coupling_size_MHz": 0.196, "highest_NQR_line_MHz": 0.154}}}, "ground_state": {"method": "r²SCAN+rVV10", "program": "dft", "energy_above_hull_meV_per_atom": 18, "magnetic_order": "none"}, "notes_on_the_results": {"notes": ["Among the atoms of U, Vzz lies along 2 different directions.", "Where the asymmetry is near 1, Vzz's sign and axis say little."]}, "run_times": {"this_property": ["r²SCAN+rVV10 single point with electric field gradients (34 atoms, 135 k-points, 800 eV cutoff): 1.7 min on 16 vCPUs (AMD EPYC)."]}}